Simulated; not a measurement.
{"formula": "HgGa4Sb4Te", "space_group": "R3m", "property": "point defect", "of": {"defect": "interstitial H"}, "method": {"name": "HSE06 supercell at one k-point, with the atoms held where r²SCAN+rVV10 left them after a search in PBEsol, and corrected for its size", "program": "VASP 6.6.1, with our DFT code for the band gap and the permittivities, our DFT code for the step to the valence-band top, and pydefect 0.10.1 for the correction", "known_error": "Hydrogen's levels were 0.09 eV from measured ones on average in eight semiconductors. Any check of this hybrid's levels against measurement, here or in the notes, used r²SCAN's step from the supercell's highest filled level to the valence-band top. None was repeated with the hybrid's own step, which is used here. That step is calculated in our DFT code, and is taken to be the same in VASP."}, "notes": ["Charges from +1 to −1 were calculated, in a supercell of 70 atoms whose images lie 11.5 Å apart. There, at one mean-value k-point, away from Γ, VASP relaxed eleven defect structures with PBEsol, and then, with r²SCAN+rVV10, the best at each charge that the defect held. A relaxation stops, often at its first step in the second functional, once it is predicted to gain under 4 meV more in the first or 8 meV in the second, and that gain is counted. One that runs out of steps may have up to 50 meV left. The size correction (after Kumagai and Oba) uses a static permittivity of 15.3 to 15.4 by axis, from our DFT code's perturbation theory with r²SCAN. That functional gives this crystal a direct gap of only 0.22 eV, so the permittivity is a rough one, from a coarse k-mesh that avoids the points of high symmetry.", "Only its likeliest places were calculated, so a lower one may have been missed. Only the nearest neighbours are listed, so longer bonds may be left out.", "The remaining notes are on the crystal's structure and ground state.", "Without spin–orbit coupling, a narrow gap in r²SCAN+rVV10 of a compound of Sb, Te, Hg or Tl can be too wide as well as too narrow.", "With spin–orbit coupling a gap in r²SCAN+rVV10 is usually too narrow, so it needn't be nearer the real one than the gap without."], "values": {"host_band_gap_eV": 0.57, "stable_charges": [1, -1], "transition_levels": [{"charges": "+1/-1", "above_valence_band_eV": 0.36, "below_conduction_band_eV": 0.21}]}, "structure": {"cell": {"a": 4.352, "c": 54.059}, "sites": [["Hg", "3a", 0, 0, 0], ["Ga", "3a", 0, 0, 0.196], ["Ga", "3a", 0, 0, 0.3993], ["Ga", "3a", 0, 0, 0.594], ["Ga", "3a", 0, 0, 0.7976], ["Sb", "3a", 0, 0, 0.0502], ["Sb", "3a", 0, 0, 0.245], ["Sb", "3a", 0, 0, 0.4483], ["Sb", "3a", 0, 0, 0.8466], ["Te", "3a", 0, 0, 0.6425]], "relaxed_in": "r²SCAN+rVV10", "starting_structure": "a calculated one, made by putting other elements into a structure from the Materials Project or the Crystallography Open Database and relaxing it with the learned potential PET-OMat"}, "ground_state": {"method": "r²SCAN+rVV10", "program": "our DFT code", "energy_above_hull_meV_per_atom": 15, "magnetic_order": "none"}, "notes_on_the_results": {"notes": ["VASP then ran HSE06 on two of the defect's structures and on the perfect cell, with the atoms held. Those are the states that were stable in r²SCAN or might become so, and the hybrid hasn't tested any other charge. The valence-band top is the perfect cell's highest level, moved by HSE06's own step from its k-point to the true top, and the gap of 0.6 eV is HSE06's by our DFT code. Spin–orbit coupling is left out, and may narrow that gap by up to a few tenths of an eV. The step from the perfect cell's highest filled level to the valence-band top is 0.25 eV, by two HSE06 runs in our DFT code on r²SCAN+rVV10's structures: the perfect supercell at its one k-point, and the crystal's own cell on a k-mesh. Having only one k-point shifts that level, usually downwards through the exact exchange, and counting the step from it cancels that error.", "As the Fermi level rises through the gap, the defect's charge goes from +1 to −1. (+1/−1) lies 0.36 eV above the valence-band top and 0.21 eV below the conduction-band bottom. It takes more than one electron at once (negative U), and there the charge 0 lies 0.21 eV higher by a hydrogen-like estimate.", "Counting from the valence-band top, the study from r²SCAN+rVV10's energies, in the same gap, has (+1/−1) at 0.28 eV.", "At a charge of +1, it has 1 Te at 1.68 Å. At a charge of −1, it has 1 Ga at 1.57 Å, and one Ga atom has moved 1.0 Å towards it."]}, "run_times": {"this_property": ["Our DFT code, r²SCAN single point, 2 runs (10 atoms): 8 s (49 k-points) and 14 s (169 k-points) on 4 vCPUs (AMD EPYC).", "Our DFT code, r²SCAN single point with band energies, 3 runs (10 atoms, 100 k-points): from 12 s (bands at 3 k-points) to 18 s (bands at 55 k-points) on 4 vCPUs (AMD EPYC), summing to 47 s.", "Our DFT code, HSE06 single point with band energies, 2 runs (10 atoms, 64 k-points, bands at 3 k-points): 2.3 to 2.4 min each on 16 vCPUs (AMD EPYC).", "Our DFT code, r²SCAN single point with band energies (10 atoms, 100 k-points, bands at 4 k-points): 12 s on 4 vCPUs (Intel Xeon 6975P-C).", "Our DFT code, r²SCAN DFPT permittivity and Born charges with their ground state (10 atoms, 25 k-points): 5.8 min on 4 vCPUs (AMD EPYC 9R45).", "Our DFT code, r²SCAN DFPT Γ-point phonons with their ground state (10 atoms, 25 k-points): 52 min on 4 vCPUs (Intel Xeon 6975P-C).", "pydefect, finite-size charge corrections, 13 runs: 2 to 3 s each on 4 vCPUs, summing to 27 s.", "Our DFT code, HSE06 single point of the perfect supercell for the step to the valence-band top (70 atoms, 1 k-point): 95 s on 16 vCPUs (Intel Xeon).", "Our DFT code, HSE06 single point with band edges for the step to the valence-band top (10 atoms, 98 k-points): 71 s on 16 vCPUs (Intel Xeon).", "Its runs, timed or not, include those on the perfect crystal, and the semilocal search for the defect's structures."]}}